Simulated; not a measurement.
{"formula": "Sr2RhF7", "space_group": "P2_1/c", "property": "relaxed structure and formation energy", "method": {"name": "r²SCAN", "program": "dft", "known_error": "On oxides and halides in our tests, it missed measured formation enthalpies by 0.07 eV per atom and volumes by 1% on average. Its competing phases and elements may have used one too. Put on one zero, their energies agreed within 0.13 meV per atom in nine of ten, but about one magnetic run in fifty ended in another state."}, "notes": ["A learned potential took the relaxation's first steps, and DFT finished it. No distortion of lower symmetry was looked for, except any that an order of spins or orbitals brings, so the crystal may be unstable against one.", "The hull is built from a list of measured and predicted phases of these elements, in the same method. Most of those were relaxed by a learned potential and then loosely by DFT, which in a few left the potential's cell as it was.", "In our tests the cohesive energies of 22 transition metals missed by 0.4 eV per atom on average, and a compound carries its elements' errors in proportion.", "A label such as Sr1 counts that element's sites, in the structure's order.", "The formation energy is relative to fcc Sr (ferromagnetic in r²SCAN, unlike the real metal; the moments lower that metal by about 8 meV per Sr atom), fcc Rh and F₂ molecules.", "Our list of phases has no other structure of this formula, so none was compared.", "In our tests on compounds of Rh, Ir, Pd, Pt or Au with oxygen or a halogen, the gap in r²SCAN was typically 30 to 50% narrower than HSE06's, which may itself be too wide."], "structure": {"cell": {"a": 5.513, "b": 11.676, "c": 8.63, "beta": 90.76}, "sites": [["Sr", "4e", 0.2259, 0.0595, 0.1542], ["Sr", "4e", 0.2328, 0.7078, 0.054], ["Rh", "4e", 0.3121, 0.1327, 0.6796], ["F", "4e", 0.0128, 0.227, 0.7132], ["F", "4e", 0.1043, 0.6054, 0.5114], ["F", "4e", 0.1334, 0.5149, 0.1762], ["F", "4e", 0.2367, 0.1642, 0.4585], ["F", "4e", 0.3851, 0.5543, 0.8734], ["F", "4e", 0.4189, 0.1017, 0.8966], ["F", "4e", 0.4864, 0.7243, 0.313]], "relaxed_in": "r²SCAN", "before_relaxation": {"source": "a calculated one from the Materials Project", "space_group": "P2_1/c", "cell": {"a": 5.511, "b": 11.678, "c": 8.624, "beta": 90.69}, "sites": [["Sr", "4e", 0.2259, 0.06, 0.1544], ["Sr", "4e", 0.2338, 0.7077, 0.0547], ["Rh", "4e", 0.312, 0.1327, 0.679], ["F", "4e", 0.0123, 0.2274, 0.7125], ["F", "4e", 0.1045, 0.6053, 0.5118], ["F", "4e", 0.1325, 0.515, 0.1752], ["F", "4e", 0.2378, 0.1648, 0.4572], ["F", "4e", 0.3847, 0.5538, 0.8739], ["F", "4e", 0.4193, 0.1013, 0.8964], ["F", "4e", 0.4852, 0.7242, 0.3134]]}}, "values": {"formation_energy_eV_per_atom": -3.289, "energy_above_hull_meV_per_atom": 0, "cohesive_energy_eV_per_atom": 4.81, "band_gap_eV": 2.62, "gap_is_direct": true, "least_direct_gap_eV": 2.62, "density_g_per_cm3": 4.92, "volume_Å3_per_atom": 13.89, "magnetic_order": "none", "dimensions_of_bonding": 3, "is_polar": false, "nearest_neighbours_Å": {"Rh–F": 1.96, "Sr–F": 2.32}, "neighbours": {"Sr1": "9 F at 2.36 to 2.90 Å", "Sr2": "10 F at 2.32 to 2.97 Å", "Rh": "6 F at 1.96 to 2.01 Å [RhF₆ octahedron, angles 83 to 101°]", "F1, F4 and F6": "1 Rh at 1.98 to 2.01 Å and 3 Sr at 2.53 to 2.97 Å", "F2": "3 Sr (1 at 2.32, 1 at 2.36 and 1 at 2.38 Å)", "F3 and F5": "1 Rh at 1.96 to 1.99 Å and 2 Sr at 2.46 to 2.55 Å", "F7": "1 Rh at 2.01 Å and 3 Sr (1 at 2.51, 1 at 2.63 and 1 at 2.64 Å)"}, "shortest_distances_of_other_pairs_Å": {"Sr–Rh": 3.36, "Sr–Sr": 3.88}, "lowest_mixture_of_other_formulas": [{"formula": "SrRhF5", "space_group": "P2_1/c", "share_of_atoms": 0.7, "formation_energy_eV_per_atom": -2.865, "structure_is_by_analogy": true}, {"formula": "SrF2", "space_group": "Fm-3m", "share_of_atoms": 0.3, "formation_energy_eV_per_atom": -4.24, "structure_is_from": "the Materials Project"}], "energy_above_that_mixture_meV_per_atom": -11}, "notes_on_the_results": {"notes": ["Through its 9 F, Sr1 shares a face with 1 Sr, edges with 6 Sr and 2 Rh, and corners with 1 Sr and 3 Rh. Through its 10 F, Sr2 shares faces with 1 Sr and 1 Rh, edges with 6 Sr and 2 Rh, and corners with 3 Sr and 2 Rh. Through its 6 F, Rh shares a face with 1 Sr, edges with 4 Sr, and corners with 5 Sr.", "The relaxed crystal is itself among the listed phases, one from the Materials Project, and the Materials Project or the COD lists a sample in its space group.", "No moments survive from a start with parallel spins.", "The band gap is direct, at the zone-boundary point k = (0.5, 0, 0). The valence bands are as high at a point near k = (0.33, 0, −0.23), to within 0.01 eV. Here k is in the reciprocal axes of the conventional cell."]}, "run_times": {"relaxation_and_ground_state": ["The learned potential PET-MAD, first guess at the structure, which DFT may not use (40 atoms): 18 s on 4 vCPUs (AMD EPYC).", "r²SCAN single point, 2 runs (40 atoms): 18 s (16 k-points, spin-polarised) and 22 s (84 k-points) on 16 vCPUs (AMD EPYC).", "r²SCAN relaxation (40 atoms, 16 k-points, 4 steps): 15 s on 16 vCPUs (AMD EPYC).", "r²SCAN single point with band energies, 2 runs (40 atoms, 16 k-points): 17 s (bands at 21 k-points) and 28 s (bands at 58 k-points) on 16 vCPUs (AMD EPYC).", "Together these used 28 vCPU-minutes."]}}